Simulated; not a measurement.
{"formula": "TiPt3", "space_group": "Pmmn", "property": "plasma frequency and Fermi velocity", "method": {"name": "r²SCAN", "program": "The DFT code and BoltzTraP2 26.3.1", "known_error": "In our tests on 28 metals, its plasma frequencies missed the measured ones by 13% in the median and were mostly too high, most of all in the magnets Fe and FeSn, at 1.7 and 2.6 times the measured."}, "notes": ["BoltzTraP2 interpolated the bands from 1870 irreducible k-points. The sums over the Fermi surface are at 300 K, without spin–orbit coupling. The plasma frequency is Drude's, unscreened. All electrons are taken to have one mean free path λ, which isn't calculated. Correlations that make electrons heavier are left out."], "structure": {"origin_choice": 2, "cell": {"a": 4.446, "b": 5.567, "c": 4.884}, "sites": [["Ti", "2a", 0.25, 0.25, 0.1643], ["Pt", "2b", 0.25, 0.75, 0.1678], ["Pt", "4e", 0.25, 0.0024, 0.6703]], "relaxed_in": "r²SCAN", "starting_structure": "a calculated one from the Alexandria database"}, "values": {"plasma_frequency_eV": 3.09, "rms_fermi_velocity_1e5_m_per_s": 3.83, "resistivity_times_mean_free_path_1e-16_ohm_m2": 22.0, "lowest_plasma_frequency_eV": 2.87, "highest_plasma_frequency_eV": 3.25, "resistivity_times_mean_free_path_along_best_axis_1e-16_ohm_m2": 20.6, "resistivity_times_mean_free_path_along_worst_axis_1e-16_ohm_m2": 23.9}, "ground_state": {"method": "r²SCAN", "program": "dft", "energy_above_hull_meV_per_atom": 42, "magnetic_order": "none"}, "notes_on_the_results": {"notes": ["The plasma frequency is 3.25 eV along a, 3.15 along b and 2.87 along c, with a root mean square of 3.09. On their own k-mesh, these sums have 0.38 states per eV and atom at the Fermi level.", "The resistivity times λ is 20.6 × 10⁻¹⁶ Ω m² along a, 21.9 along b and 23.9 along c, with a harmonic mean of 22.0.", "The remaining notes are on the crystal's structure and ground state.", "The crystal lies 42 meV per atom above another structure of this formula, one from the Materials Project in space group P-3m1."]}, "run_times": {"this_property": ["r²SCAN single point with band energies (8 atoms, 360 k-points, bands at 112 k-points): 14 s on 4 vCPUs (AMD EPYC).", "r²SCAN single point with band energies, 7 runs (8 atoms, 360 k-points): from 4 s (bands at 300 k-points) to 21 s (bands at 935 k-points) on 16 vCPUs, summing to 77 s.", "BoltzTraP2, band interpolation and Boltzmann transport, 4 runs (8 atoms, 7 bands): from 3 s (112 irreducible k-points) to 17 s (1,870 irreducible k-points) on 4 vCPUs (Intel Xeon), summing to 29 s.", "Together these used 23 vCPU-minutes."]}}